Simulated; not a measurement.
{"formula": "TiNi14Zn", "space_group": "P4/mmm", "property": "orbital make-up of the electronic states", "method": {"name": "r²SCAN, with Löwdin's projections of the states", "program": "our DFT code", "known_error": "In our tests on 61 crystals, our DFT code and VASP agreed within 0.05 eV on a centre and 1 point on a share nine times in ten, but another choice of orbitals often changes a share by 10 to 60% of itself, and typically moves a centre by 0.1 eV, or by 0.3 for an early metal's d and 0.7 for a metal's p."}, "notes": ["Our DFT code projects the states on free atoms' orbitals, made orthogonal by Löwdin's method, and our own script averages over energy, so counts and shares are approximate.", "A shell's centre is the mean energy of the middle 80% of its filled states, over all its element's atoms, and its marks are the means around their 10% and 90% points. Its count includes its share of the bonds, so a formally empty shell has one too.", "In our tests against measurement (in arXiv:1505.05245 and arXiv:2007.11150), r²SCAN put the d states of Zn and Cd 1.6 to 3.2 eV too high.", "Energies are from the Fermi level, and states are counted down to −12 eV, or −17 for Ti 3d and Zn 3d. A shell may have gaps between its marks, so its centre is a mean and needn't be a level. Weight in a distant band can pull a mark far out, and the centre too.", "Densities of states are of both spins, and are converged to about 5%, except beside narrow peaks and in dips. Those at the Fermi level are averaged over about 0.1 eV, so beside a steep edge they take in its tail.", "The rest of the states lies in shells that aren't named, such as most elements' outer s, or in no orbital, as between the atoms. Most metals' empty p shells aren't projected on, so their neighbours' counts and shares take in part of that weight.", "The remaining notes are on the crystal's structure and ground state.", "r²SCAN can give a metal moments that are too large, or that the real one lacks, and can choose the wrong order."], "values": {"filled_shells": {"Ti 3d": {"electrons_per_atom": 3.0, "centre_eV": -2.8, "lower_mark_eV": -4.8, "upper_mark_eV": -0.7}, "Ni 3d": {"electrons_per_atom": 8.8, "centre_eV": -2.23, "lower_mark_eV": -4.1, "upper_mark_eV": -0.7}, "Zn 3d": {"electrons_per_atom": 10.0, "centre_eV": -7.32, "lower_mark_eV": -7.4, "upper_mark_eV": -6.5}}, "states_at_the_fermi_level_per_eV_per_atom": 1.07, "mean_states_per_eV_per_atom_in_ranges_from_the_fermi_level": {"−1.5 to 0 eV": 1.74, "−0.3 to 0 eV": 0.96, "0 to 0.3 eV": 1.1, "0 to 1.5 eV": 0.67}, "shares_at_the_fermi_level_percent": {"Ni 3d": 88, "Ti 3d": 3, "the rest": 8}, "states_at_the_fermi_level_per_eV_per_atom_of_its_element": {"Ti 3d": 0.54, "Ni 3d": 1.08, "Zn 3d": 0.017}}, "structure": {"cell": {"a": 4.97, "c": 7.052}, "sites": [["Ti", "1a", 0, 0, 0], ["Ni", "1b", 0, 0, 0.5], ["Ni", "1d", 0.5, 0.5, 0.5], ["Ni", "2e", 0, 0.5, 0.5], ["Ni", "2f", 0, 0.5, 0], ["Ni", "8r", 0.2503, 0.2503, 0.2566], ["Zn", "1c", 0.5, 0.5, 0]], "relaxed_in": "r²SCAN", "starting_structure": "a calculated one from the Alexandria database"}, "ground_state": {"method": "r²SCAN", "program": "our DFT code", "energy_above_hull_meV_per_atom": 38, "magnetic_order": "ferromagnetic"}, "notes_on_the_results": {"notes": ["Within 1.5 eV of the Fermi level the density of states, per eV and atom and averaged over about 0.1 eV, is highest (2.59) at the lower end of that range. Within 1.5 eV of the Fermi level it is lowest (0.39) at +0.70 eV."]}, "run_times": {"this_property": ["Our DFT code, r²SCAN single point with density of states (16 atoms, 245 k-points, 1,690-point k-mesh for the density of states, spin-polarised): 1.7 min on 16 vCPUs (Intel Xeon)."]}}